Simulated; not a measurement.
{"formula": "La3RuGe", "space_group": "Pm", "property": "magnetic moments under pressure", "method": {"name": "r²SCAN, from cells of slightly less and more volume with the shape and atoms relaxed, at 0 K", "program": "dft", "known_error": "In our tests of r²SCAN on three strongly magnetic metals, the net moment's fall with pressure was within 12% of the measured one in two of them, but three times too small in YFe₂, and in 29 crystals whose d ln m/d ln V was 1 or more, another meta-GGA found no magnetic order in half, and typically differed by a factor of two in the rest."}, "notes": ["The remaining notes are on the crystal's structure and ground state.", "The crystal's structure is within 0.1 Å of space group Amm2."], "caution": "Some of these results are doubtful; see the notes after them.", "values": {"log_moment_slope_with_log_volume": null, "hydrostatic_bulk_modulus_GPa": 54.1}, "structure": {"cell": {"a": 8.17, "b": 4.805, "c": 8.189, "beta": 117.83}, "sites": [["La", "1a", 0, 0, 0], ["La", "1a", 0.1499, 0, 0.5571], ["La", "1a", 0.5575, 0, 0.1478], ["La", "1b", 0.3068, 0.5, 0.3056], ["La", "1b", 0.5855, 0.5, 0.838], ["La", "1b", 0.8368, 0.5, 0.5849], ["Ru", "1a", 0.417, 0, 0.4149], ["Ru", "1a", 0.7203, 0, 0.7225], ["Ge", "1b", 0.2403, 0.5, 0.888], ["Ge", "1b", 0.8891, 0.5, 0.2414]], "relaxed_in": "r²SCAN", "starting_structure": "a calculated one from the Open Quantum Materials Database"}, "ground_state": {"method": "r²SCAN", "program": "dft", "energy_above_hull_meV_per_atom": 31, "magnetic_order": "ferromagnetic", "kind_of_order_is_decided_in_this_method": false}, "notes_on_the_results": {"notes": ["With 2% less and more volume (steps of 0.02 in ln V), and the shape and atoms relaxed, in the same magnetic order, the pressure changes by +1.13 and −1.03 GPa, which is a bulk modulus of 54.1 GPa. Each 1% of volume changes a by 0.43%, b by 0.31% and c by 0.35%, and the angles too.", "The integral of the spin density's size, which is 0.05 μB per atom, changes by −4.05% when squeezed and by +1.57% when stretched. Those make no single slope, as where the spin state changes. The squeezed side alone gives a d ln m/d ln V of 2.03 and the stretched side 0.78, and neither counts as a result.", "The remaining notes are on the crystal's structure and ground state.", "DFT often gives a metal weak moments that the real one lacks, so this one's may not be real."]}, "run_times": {"this_property": ["r²SCAN relaxation in a fixed cell, 9 runs (10 atoms, 300 k-points, spin-polarised): from 1.9 min (3 steps) to 8.0 min (6 steps) on 16 vCPUs, summing to 46 min."]}}